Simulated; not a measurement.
{"formula": "Zn2SiO4", "space_group": "Pnma", "property": "Raman spectrum", "method": {"name": "harmonic modes at Γ, from force constants, Born charges and Raman tensors by perturbation theory in r²SCAN, with Placzek's formula for a powder's areas at 532 nm and 300 K, off resonance", "program": "The DFT code, with our own scripts for the modes, their symmetries and their areas", "known_error": "In our tests on 40 insulators, half of 110 measured Raman lines were met within 1.4%, and nine in ten within 7%; the line of largest area was the one that is measured strongest in 8 of 10 crystals (whose spectra we took from memory), and no efficiency was set against a measured one."}, "notes": ["Strongest means of largest area. Widths aren't calculated, and a narrow line may stand taller.", "Only a few kinds of bond are examined in naming a mode's motion, so it may also stretch others.", "The remaining notes are on the crystal's structure and ground state.", "The measured crystal that matches it was made under high pressure, and may be only metastable at normal pressure.", "A real form can lie above another if it is made at high pressure or temperature. DFT can also misrank two forms, as r²SCAN puts rutile above anatase, and hcp Co above bcc.", "The gap in r²SCAN is typically 20 to 30% too narrow, by our tests."], "caution": "Some of these results are doubtful; see the notes after them.", "structure": {"cell": {"a": 10.279, "b": 6.657, "c": 5.064}, "sites": [["Zn", "8d", 0.156, 0.0004, 0.1755], ["Si", "4c", 0.4079, 0.25, 0.1767], ["O", "4c", 0.0606, 0.25, 0.2383], ["O", "4c", 0.3878, 0.25, 0.8567], ["O", "8d", 0.1629, 0.5497, 0.795]], "relaxed_in": "r²SCAN", "starting_structure": "a measured one from the Crystallography Open Database"}, "values": {"lines_allowed_by_symmetry": 42, "strongest_line_cm-1": 862, "strongest_line_percent_of_area": 31, "strongest_line_efficiency_1e-9_per_cm_per_sr": 33, "total_efficiency_1e-9_per_cm_per_sr": 110, "lines": [{"frequency_cm-1": 68, "symmetry": "Ag", "area_percent_of_strongest": 81, "kinetic_energy_and_motion": "Zn 68%, O 24%"}, {"frequency_cm-1": 75, "symmetry": "B3g", "area_percent_of_strongest": "<1", "kinetic_energy_and_motion": "Zn 79%, O 20%"}, {"frequency_cm-1": 92, "symmetry": "B1g", "area_percent_of_strongest": 1, "kinetic_energy_and_motion": "Zn 84%, O 16%"}, {"frequency_cm-1": 109, "symmetry": "Ag", "area_percent_of_strongest": 7, "kinetic_energy_and_motion": "Zn 54%, O 35%"}, {"frequency_cm-1": 110, "symmetry": "B3g", "area_percent_of_strongest": "<1", "kinetic_energy_and_motion": "Zn 79%"}, {"frequency_cm-1": 129, "symmetry": "B2g", "area_percent_of_strongest": "<1", "kinetic_energy_and_motion": "Zn 50%, O 34%, Si 16%"}, {"frequency_cm-1": 129, "symmetry": "B1g", "area_percent_of_strongest": "<1", "kinetic_energy_and_motion": "Zn 55%, O 39%"}, {"frequency_cm-1": 157, "symmetry": "B1g", "area_percent_of_strongest": "<1", "kinetic_energy_and_motion": "Zn 79%, O 18%"}, {"frequency_cm-1": 158, "symmetry": "B2g", "area_percent_of_strongest": "<1", "kinetic_energy_and_motion": "Zn 66%, O 24%"}, {"frequency_cm-1": 167, "symmetry": "B3g", "area_percent_of_strongest": "<1", "kinetic_energy_and_motion": "O 50%, Zn 45%"}, {"frequency_cm-1": 173, "symmetry": "Ag", "area_percent_of_strongest": 3, "kinetic_energy_and_motion": "Zn 46%, O 46%"}, {"frequency_cm-1": 178, "symmetry": "B2g", "area_percent_of_strongest": "<1", "kinetic_energy_and_motion": "Zn 73%, O 24%"}, {"frequency_cm-1": 187, "symmetry": "B1g", "area_percent_of_strongest": 1, "kinetic_energy_and_motion": "Zn 59%, O 30%"}, {"frequency_cm-1": 209, "symmetry": "B3g", "area_percent_of_strongest": 1, "kinetic_energy_and_motion": "Zn 60%, O 27%"}, {"frequency_cm-1": 229, "symmetry": "B2g", "area_percent_of_strongest": "<1", "kinetic_energy_and_motion": "O 73%, Zn 23%"}, {"frequency_cm-1": 233, "symmetry": "Ag", "area_percent_of_strongest": 8, "kinetic_energy_and_motion": "Zn 55%, O 44%"}, {"frequency_cm-1": 252, "symmetry": "Ag", "area_percent_of_strongest": 26, "kinetic_energy_and_motion": "O 60%, Zn 30%"}, {"frequency_cm-1": 269, "symmetry": "B2g", "area_percent_of_strongest": "<1", "kinetic_energy_and_motion": "O 59%, Zn 37%"}, {"frequency_cm-1": 350, "symmetry": "Ag", "area_percent_of_strongest": 32, "kinetic_energy_and_motion": "O 68%, Zn 17%"}, {"frequency_cm-1": 358, "symmetry": "Ag", "area_percent_of_strongest": 14, "kinetic_energy_and_motion": "O 63%, Zn 22%, Si 15%; stretches Zn–O"}, {"frequency_cm-1": 367, "symmetry": "B3g", "area_percent_of_strongest": "<1", "kinetic_energy_and_motion": "O 61%, Zn 20%, Si 19%; stretches Zn–O"}, {"frequency_cm-1": 378, "symmetry": "B2g", "area_percent_of_strongest": "<1", "kinetic_energy_and_motion": "O 46%, Zn 27%, Si 27%; stretches Zn–O"}, {"frequency_cm-1": 380, "symmetry": "B2g", "area_percent_of_strongest": "<1", "kinetic_energy_and_motion": "O 70%, Zn 16%"}, {"frequency_cm-1": 383, "symmetry": "B1g", "area_percent_of_strongest": "<1", "kinetic_energy_and_motion": "O 65%, Si 34%"}, {"frequency_cm-1": 438, "symmetry": "B1g", "area_percent_of_strongest": "<1", "kinetic_energy_and_motion": "O 86%; turns SiO₄ groups"}, {"frequency_cm-1": 464, "symmetry": "B3g", "area_percent_of_strongest": "<1", "kinetic_energy_and_motion": "O 87%; turns SiO₄ groups"}, {"frequency_cm-1": 469, "symmetry": "Ag", "area_percent_of_strongest": 9, "kinetic_energy_and_motion": "O 63%, Si 33%; bends SiO₄ groups"}, {"frequency_cm-1": 478, "symmetry": "B2g", "area_percent_of_strongest": "<1", "kinetic_energy_and_motion": "O 68%, Si 29%; bends SiO₄ groups"}, {"frequency_cm-1": 544, "symmetry": "B1g", "area_percent_of_strongest": "<1", "kinetic_energy_and_motion": "O 93%; bends SiO₄ groups"}, {"frequency_cm-1": 552, "symmetry": "B3g", "area_percent_of_strongest": "<1", "kinetic_energy_and_motion": "O 93%; bends SiO₄ groups"}, {"frequency_cm-1": 570, "symmetry": "Ag", "area_percent_of_strongest": 2, "kinetic_energy_and_motion": "O 80%, Si 17%; bends SiO₄ groups"}, {"frequency_cm-1": 603, "symmetry": "B2g", "area_percent_of_strongest": "<1", "kinetic_energy_and_motion": "O 84%; bends SiO₄ groups"}, {"frequency_cm-1": 627, "symmetry": "B3g", "area_percent_of_strongest": "<1", "kinetic_energy_and_motion": "O 89%; bends SiO₄ groups"}, {"frequency_cm-1": 629, "symmetry": "B1g", "area_percent_of_strongest": "<1", "kinetic_energy_and_motion": "O 94%; bends SiO₄ groups"}, {"frequency_cm-1": 862, "symmetry": "Ag", "area_percent_of_strongest": 100, "kinetic_energy_and_motion": "O 98%; stretches Si–O symmetrically"}, {"frequency_cm-1": 862, "symmetry": "B2g", "area_percent_of_strongest": "<1", "kinetic_energy_and_motion": "O 98%; stretches Si–O symmetrically"}, {"frequency_cm-1": 888, "symmetry": "Ag", "area_percent_of_strongest": 9, "kinetic_energy_and_motion": "O 61%, Si 39%; stretches Si–O antisymmetrically"}, {"frequency_cm-1": 906, "symmetry": "B3g", "area_percent_of_strongest": 3, "kinetic_energy_and_motion": "O 58%, Si 42%; stretches Si–O antisymmetrically"}, {"frequency_cm-1": 917, "symmetry": "B2g", "area_percent_of_strongest": "<1", "kinetic_energy_and_motion": "O 62%, Si 38%; stretches Si–O antisymmetrically"}, {"frequency_cm-1": 925, "symmetry": "Ag", "area_percent_of_strongest": 11, "kinetic_energy_and_motion": "O 59%, Si 41%; stretches Si–O antisymmetrically"}, {"frequency_cm-1": 932, "symmetry": "B2g", "area_percent_of_strongest": "<1", "kinetic_energy_and_motion": "O 58%, Si 42%; stretches Si–O antisymmetrically"}, {"frequency_cm-1": 947, "symmetry": "B1g", "area_percent_of_strongest": 8, "kinetic_energy_and_motion": "O 58%, Si 42%; stretches Si–O antisymmetrically"}], "optical_modes_by_where_symmetry_allows_them": {"Raman": "12Ag + 9B1g + 12B2g + 9B3g", "infrared": "11B1u + 8B2u + 11B3u", "neither Raman nor infrared": "9Au"}, "mean_electronic_permittivity": 3.0}, "ground_state": {"method": "r²SCAN", "program": "dft", "energy_above_hull_meV_per_atom": 14, "magnetic_order": "none"}, "notes_on_the_results": {"notes": ["The line at 68 cm⁻¹ is 81% as strong as the strongest, so a small error could make them change places.", "In the vibration at 862 cm⁻¹, with the largest move of an atom taken as 0.1 Å, the first-order changes of length include +0.06 to +0.11 Å for Si–O (1.63 Å long) and −0.05 to −0.03 Å for Zn–O (1.96 to 1.98 Å long, and changing most at 1.96).", "For the three strongest lines, the sites with at least 15% of the kinetic energy are: O2 (38%), O3 (33%) and O1 (27%) in the Ag line at 862 cm⁻¹; Zn (68%) and O3 (15%) in the Ag line at 68 cm⁻¹; O3 (48%), Zn (17%) and O1 (15%) in the Ag line at 350 cm⁻¹. An element's sites are numbered in the structure's order.", "A separate calculation of its harmonic spectrum, by frozen waves, found no imaginary mode at its own wavevectors.", "The remaining notes are on the crystal's structure and ground state.", "The crystal lies 14 meV per atom above another structure of this formula, a measured one (COD 9007627) in space group R-3."]}, "run_times": {"this_property": ["r²SCAN DFPT Γ-point phonons, permittivity and Born charges with their ground state (28 atoms, 36 k-points, further k-points of its own for the field's response): 82 s on 16 vCPUs (AMD EPYC).", "r²SCAN DFPT Raman tensors and χ⁽²⁾ with their ground state (28 atoms, 18 k-points, 60-point k-mesh for the density and further k-points of its own for the field's response): 1.8 min on 16 vCPUs (AMD EPYC).", "Together these used 50 vCPU-minutes."]}}